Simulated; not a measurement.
{"formula": "YCu4Al8", "space_group": "I4/mmm", "property": "vacancy", "of": {"defect": "Cu vacancy", "charge": 0}, "method": {"name": "r²SCAN supercell, relaxed in a fixed cell", "program": "dft", "known_error": "In 25 pure metals the vacancy's energy was 0.3 eV from the measured one on average and up to 1.1 eV off; no alloy or metallic compound was checked, and of magnetic compounds only two oxides, whose O vacancies were 0.3 and 0.9 eV too high."}, "notes": ["It is in a supercell of 52 atoms that repeats every 10.1 Å.", "In the compound the chemical potential of Cu is at most its element's, and wherever it is lower, the vacancy costs less by as much."], "values": {"formation_energy_with_its_atom_put_in_its_element_eV": 1.0, "the_same_with_no_atom_moved_eV": 1.08, "element_as": "fcc Cu (space group Fm-3m)", "change_of_net_moment_muB": 0.0}, "structure": {"cell": {"a": 8.743, "c": 5.094}, "sites": [["Y", "2a", 0, 0, 0], ["Cu", "8f", 0.25, 0.25, 0.25], ["Al", "8i", 0.3484, 0, 0], ["Al", "8j", 0.2806, 0.5, 0]], "relaxed_in": "r²SCAN", "starting_structure": "a calculated one from the Materials Project"}, "ground_state": {"method": "r²SCAN", "program": "dft", "energy_above_hull_meV_per_atom": 0, "magnetic_order": "none"}, "notes_on_the_results": {"notes": ["Relaxing moves the nearest atoms: 8 Al by 0.04 Å inwards on average; 2 Cu by 0.03 Å inwards.", "A learned potential (PET-OMat) gave DFT its first guess, and found no other low minimum by pushing the atoms around this vacancy."]}, "run_times": {"this_property": ["The learned potential PET-OMat, relaxations of a supercell with a vacancy (51 atoms, 1 defect position): 32 s on 16 vCPUs (AMD EPYC).", "r²SCAN relaxation in a fixed cell, 2 runs (3×3×3 k-mesh): 17 s (52 atoms, 3 steps) and 20 s (51 atoms, 4 steps) on 16 vCPUs (AMD EPYC).", "r²SCAN single point, 5 runs: from 8 s (13 atoms, 768 k-points) to 72 s (51 atoms, 192 k-points) on 16 vCPUs (AMD EPYC), summing to 2.6 min.", "r²SCAN single point (13 atoms, 108 k-points): 8 s on 4 vCPUs (AMD EPYC).", "Together these used 60 vCPU-minutes.", "Its runs, timed or not, include those on the perfect crystal, but not any shared ones behind its element's energy."]}}